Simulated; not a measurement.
{"formula": "MoSn2", "space_group": "P6_222", "property": "vacancy", "of": {"defect": "Sn vacancy", "site": ["Sn", "6f", 0.5, 0, 0.3968], "charge": 0}, "method": {"name": "r²SCAN supercell, relaxed in a fixed cell", "program": "dft", "known_error": "In 25 pure metals the vacancy's energy was 0.3 eV from the measured one on average and up to 1.1 eV off; no alloy or metallic compound was checked, and of magnetic compounds only two oxides, whose O vacancies were 0.3 and 0.9 eV too high."}, "notes": ["It is in a supercell of 54 atoms that repeats every 9.5 Å.", "An element's sites are numbered in the order in which the structure lists them.", "The values leave out spin–orbit coupling.", "The remaining notes are on the crystal's structure and ground state.", "r²SCAN puts grey tin, the reference for Sn, about 0.1 eV per atom too far below white tin, the metal (against the real difference in Mehl et al., arXiv:2010.07168). So a metal's formation energy can be about 0.1 eV too high for each Sn atom, as our fit to measured intermetallics also finds, with a wide scatter. That changes its energy above the hull only where elemental Sn is a competing phase."], "caution": "Some of these results are doubtful; see the notes after them.", "values": {"formation_energy_with_its_atom_put_in_its_element_eV": 2.56, "the_same_with_no_atom_moved_eV": 2.88, "element_as": "grey Sn (space group Fd-3m)", "change_of_net_moment_muB": 0.0}, "structure": {"cell": {"a": 5.512, "c": 14.242}, "sites": [["Mo", "3a", 0, 0, 0], ["Mo", "3c", 0.5, 0, 0], ["Sn", "6f", 0.5, 0, 0.3968], ["Sn", "6j", 0.1673, 0.3346, 0.5]], "relaxed_in": "r²SCAN", "starting_structure": "a calculated one from the Materials Project"}, "ground_state": {"method": "r²SCAN", "program": "dft", "energy_above_hull_meV_per_atom": 61, "magnetic_order": "none"}, "notes_on_the_results": {"notes": ["Of the sites that DFT relaxed, the cheapest is Sn1.", "Relaxing moves the nearest atoms: 4 Mo by 0.05 Å outwards; 3 Sn by between 0.18 Å inwards and 0.30 Å outwards.", "A learned potential (PET-OMat) gave DFT its first guesses. It also pushed the atoms around this vacancy to look for other minima, and the lowest that it reached in that way led DFT to a higher form. From the undistorted crystal, DFT reached the same energy. Also relaxed: Sn2 from a pushed guess, 0.28 eV higher (its largest move is Mo's 2.75 Å and its shortest new contact is Mo–Mo at 2.64 Å); Sn2 from its first guess, 0.30 eV higher (its largest move is Sn's 0.15 Å); Sn1 from a pushed guess, 0.33 eV higher (its largest move is Mo's 2.83 Å and its shortest new contact is Mo–Mo at 2.61 Å). That comparison is only on the relaxation's coarser k-points.", "The crystal lies above a mixture that has elemental Sn, so Sn's chemical potential in it may be above the element's, which would raise the energy by as much."]}, "run_times": {"this_property": ["The learned potential PET-OMat, relaxations of a supercell with a vacancy (53 atoms, 2 defect positions): 22 s on 16 vCPUs (Intel Xeon).", "r²SCAN relaxation in a fixed cell, 6 runs (18 k-points): from 38 s (53 atoms, 7 steps) to 2.1 min (53 atoms, 6 steps) on 16 vCPUs, summing to 6.7 min.", "r²SCAN single point, 14 runs: from 19 s (53 atoms, 18 k-points) to 6.0 min (53 atoms, 18 k-points, spin-polarised) on 16 vCPUs, summing to 42 min.", "r²SCAN single point (18 atoms, 54 k-points): 25 s on 4 vCPUs (Intel Xeon).", "Together these used 13 vCPU-hours.", "Its runs, timed or not, include those on the perfect crystal, but not any shared ones behind its element's energy."]}}